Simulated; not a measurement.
{"material": "monolayer TiS₃ on Pb(111)", "family": "contacts to monolayer semiconductors", "design": {"channel": "TiS3", "contact": "Pb", "face": null}, "system": "monolayer TiS₃ on Pb(111)", "channel": "TiS₃", "contact": "Pb", "contact_structure": "fcc", "contact_face": "(111)", "method": "One unstrained sheet on a slab of the contact, relaxed in r²SCAN+rVV10 by our DFT code, with 0.1 eV of Gaussian smearing, from a structure that the learned potential PET-MAD had chosen and relaxed. The free sheet's HSE06 band edges, with spin–orbit shifts from r²SCAN in VASP, are placed by the electrostatic potential at the sheet's innermost atoms. The values are the cells' weighted mean.", "check_against_measurements": {"summary": "Against published spectra of 18 monolayers on clean conductors (such as those of Bruix et al.), hole barriers were 0.20 eV off (root mean square, and 0.64 at worst), and the change from one channel to another 0.13 eV off, while three monolayer transistors' electron barriers (Xing et al. and Liu et al.) were 0.16 to 0.63 eV under the calculated ones. The change from one contact to another is much less sure: in those spectra it was 0.23 eV off, no better than predicting no change (0.20), and in devices, mostly of thicker flakes that were calculated as one sheet, it was 0.34 eV off against 0.42, a gain that rests on one laboratory's series, with only 5 of 14 large calculated changes measured at half their size or more. One more measured contact gave no result, as its relaxation didn't settle. A later comparison, with one spectrum each of MoSSe, WSSe, PtTe₂, phosphorene, arsenene and PbI₂ (such as that of Sakano et al.), was worse: their hole barriers were 0.38 eV off (0.73 for phosphorene), and a change of channel 0.41 eV, against 0.73 for predicting none. Beyond those, only the dichalcogenides of Mo and W, PtSe₂, InSe and GaSe were compared. The other properties, the metallic compounds and most of the other contacts weren't.", "properties": {"electron barrier": {"bar": "missed, with an error of 0.23 eV in a change of contact in spectra, against 0.20 for predicting no change, though it met the bar in devices and, over all the spectra, for a change of channel", "least_change_taken_as_resolved": "0.45 eV"}, "hole barrier": {"bar": "missed, with an error of 0.23 eV in a change of contact in spectra, against 0.20 for predicting no change, though it met the bar in devices and, over all the spectra, for a change of channel", "least_change_taken_as_resolved": "0.45 eV"}}, "failed": {"a barrier's change between two contacts, against spectra": "an error in a change of 0.23 eV, against a bar of 0.40 and 0.20 for predicting no change, though it beat that against devices"}}, "limits": "This is an ideal, clean and static contact to an undoped sheet, unlike a metal that is evaporated straight onto one. The free sheet's edges are moved rigidly, which leaves out the contact's screening of the gap and the mixing of their states. Barriers read from transistors can be far lower. Only pure Fe, Co and Ni have spin, and no charge density wave is looked for, though a contact's free top layer can relax into one. The sheet can shift one thin slab's work function by up to about 0.3 eV.", "definitions": "The electron barrier is the sheet's conduction edge less the Fermi level, and the hole barrier the Fermi level less its valence edge. The spacing is between the two facing planes of atoms. The work of separation parts the two without letting either relax.", "free_sheet": {"structure": "ZrSe₃ type", "lattice_A": [3.401, 5.006], "ionisation_energy_eV": 5.817, "electron_affinity_eV": 4.702}, "values": {"electron_barrier_eV": 0.195, "hole_barrier_eV": 0.92, "work_function_of_slab_underside_eV": 3.81, "vacuum_level_change_on_adding_sheet_eV": 1.131, "rigid_work_of_separation_J_per_m2": 0.5, "spacing_between_outer_planes_A": 3.228}, "cells": [{"contact_thickness": "4 planes", "contact_strains": [-0.0013, -0.0128], "area_A2": 136.2, "weight": 0.5, "values": {"electron_barrier_eV": 0.199, "hole_barrier_eV": 0.916, "work_function_of_slab_underside_eV": 3.943, "vacuum_level_change_on_adding_sheet_eV": 1.009, "rigid_work_of_separation_J_per_m2": 0.463, "spacing_between_outer_planes_A": 3.267}, "largest_force_eV_per_A": 0.008, "structure_from_learned_potential": {"cell_A": [[3.401, 5.006, 0.0], [-17.005, 15.018, 0.0], [0.0, 0.0, 31.641]], "symbols": ["Ti", "Ti", "S", "S", "S", "S", "S", "S", "Ti", "Ti", "S", "S", "S", "S", "S", "S", "Ti", "Ti", "S", "S", "S", "S", "S", "S", "Ti", "Ti", "S", "S", "S", "S", "S", "S", "Ti", "Ti", "S", "S", "S", "S", "S", "S", "Ti", "Ti", "S", "S", "S", "S", "S", "S", "Ti", "Ti", "S", "S", "S", "S", "S", "S", "Ti", "Ti", "S", "S", "S", "S", "S", "S", "Pb", "Pb", "Pb", "Pb", "Pb", "Pb", "Pb", "Pb", "Pb", "Pb", "Pb", "Pb", "Pb", "Pb", "Pb", "Pb", "Pb", "Pb", "Pb", "Pb", "Pb", "Pb", "Pb", "Pb", "Pb", "Pb", "Pb", "Pb", "Pb", "Pb", "Pb", "Pb", "Pb", "Pb", "Pb", "Pb", "Pb", "Pb", "Pb", "Pb", "Pb", "Pb", "Pb", "Pb", "Pb", "Pb", "Pb", "Pb", "Pb", "Pb", "Pb", "Pb"], "positions_A": [[-14.113, 21.295, 23.15], [-12.419, 23.804, 20.483], [-14.1, 22.786, 18.944], [-12.414, 22.31, 24.638], [-14.132, 24.827, 18.983], [-12.413, 25.281, 24.637], [-14.113, 23.795, 22.234], [-12.413, 21.296, 21.372], [-10.708, 16.29, 23.154], [-9.008, 18.797, 20.488], [-10.7, 17.78, 18.94], [-9.008, 17.305, 24.641], [-10.723, 19.822, 18.994], [-9.009, 20.275, 24.639], [-10.71, 18.788, 22.237], [-9.009, 16.294, 21.373], [-10.71, 21.295, 23.147], [-9.013, 23.8, 20.486], [-10.708, 22.772, 18.975], [-9.014, 22.311, 24.64], [-10.723, 24.814, 18.938], [-9.009, 25.28, 24.637], [-10.712, 23.801, 22.234], [-9.005, 21.297, 21.373], [-7.304, 16.291, 23.147], [-5.602, 18.802, 20.486], [-7.296, 17.769, 18.992], [-5.607, 17.306, 24.638], [-7.32, 19.811, 18.943], [-5.602, 20.275, 24.638], [-7.304, 18.799, 22.237], [-5.601, 16.295, 21.371], [-3.904, 11.285, 23.141], [-2.203, 13.797, 20.475], [-3.89, 12.765, 18.969], [-2.208, 12.3, 24.633], [-3.918, 14.807, 18.946], [-2.201, 15.269, 24.633], [-3.902, 13.791, 22.231], [-2.203, 11.287, 21.363], [-3.902, 16.291, 23.148], [-2.199, 18.796, 20.479], [-3.9, 17.784, 18.936], [-2.204, 17.305, 24.638], [-3.91, 19.824, 18.976], [-2.202, 20.276, 24.636], [-3.9, 18.792, 22.234], [-2.205, 16.294, 21.365], [-0.508, 6.277, 23.143], [1.188, 8.779, 20.478], [-0.501, 7.76, 18.943], [1.188, 7.293, 24.637], [-0.509, 9.801, 18.945], [1.194, 10.263, 24.632], [-0.51, 8.781, 22.227], [1.196, 6.278, 21.367], [-0.506, 11.284, 23.142], [1.193, 13.792, 20.471], [-0.505, 12.77, 18.949], [1.191, 12.298, 24.635], [-0.514, 14.811, 18.945], [1.196, 15.27, 24.633], [-0.501, 13.788, 22.227], [1.194, 11.285, 21.365], [0.544, 6.904, 15.687], [0.291, 3.426, 15.635], [0.037, -0.017, 15.667], [-2.338, 8.817, 15.61], [-2.588, 5.354, 15.682], [-5.223, 10.732, 15.67], [-5.483, 7.274, 15.686], [-8.111, 12.648, 15.664], [-8.38, 9.207, 15.624], [-10.991, 14.616, 15.656], [-11.262, 11.113, 15.689], [-13.853, 16.544, 15.7], [-14.112, 13.034, 15.651], [-0.872, 1.797, 12.868], [2.267, 3.337, 12.868], [-15.0, 14.89, 12.868], [-3.75, 3.722, 12.868], [-0.61, 5.263, 12.868], [-3.227, 10.654, 12.868], [-3.488, 7.188, 12.868], [-6.104, 12.579, 12.868], [-6.366, 9.113, 12.868], [-8.982, 14.504, 12.868], [-9.244, 11.039, 12.868], [-11.86, 16.43, 12.868], [-12.122, 12.964, 12.868], [1.134, 1.669, 9.776], [-12.732, 18.227, 9.776], [-12.994, 14.761, 9.776], [-1.744, 3.594, 9.776], [1.395, 5.134, 9.776], [-4.622, 5.519, 9.776], [-1.482, 7.06, 9.776], [-7.5, 7.445, 9.776], [-4.36, 8.985, 9.776], [-10.378, 9.37, 9.776], [-7.238, 10.91, 9.776], [-9.854, 16.302, 9.776], [-10.116, 12.836, 9.776], [-13.866, 16.558, 7.0], [-14.128, 13.093, 7.0], [-10.988, 14.633, 7.0], [0.262, 3.466, 7.0], [0.0, 0.0, 7.0], [-2.616, 5.391, 7.0], [0.523, 6.931, 7.0], [-5.494, 7.316, 7.0], [-2.355, 8.857, 7.0], [-8.372, 9.242, 7.0], [-5.232, 10.782, 7.0], [-11.25, 11.167, 7.0], [-8.11, 12.708, 7.0]]}, "structure_after_dft": {"cell_A": [[3.401, 5.006, 0.0], [-17.005, 15.018, 0.0], [0.0, 0.0, 31.641]], "symbols": ["Ti", "Ti", "S", "S", "S", "S", "S", "S", "Ti", "Ti", "S", "S", "S", "S", "S", "S", "Ti", "Ti", "S", "S", "S", "S", "S", "S", "Ti", "Ti", "S", "S", "S", "S", "S", "S", "Ti", "Ti", "S", "S", "S", "S", "S", "S", "Ti", "Ti", "S", "S", "S", "S", "S", "S", "Ti", "Ti", "S", "S", "S", "S", "S", "S", "Ti", "Ti", "S", "S", "S", "S", "S", "S", "Pb", "Pb", "Pb", "Pb", "Pb", "Pb", "Pb", "Pb", "Pb", "Pb", "Pb", "Pb", "Pb", "Pb", "Pb", "Pb", "Pb", "Pb", "Pb", "Pb", "Pb", "Pb", "Pb", "Pb", "Pb", "Pb", "Pb", "Pb", "Pb", "Pb", "Pb", "Pb", "Pb", "Pb", "Pb", "Pb", "Pb", "Pb", "Pb", "Pb", "Pb", "Pb", "Pb", "Pb", "Pb", "Pb", "Pb", "Pb", "Pb", "Pb", "Pb", "Pb"], "positions_A": [[-14.11, 21.296, 23.115], [-12.414, 23.8, 20.462], [-14.101, 22.777, 18.933], [-12.41, 22.315, 24.615], [-14.111, 24.822, 18.941], [-12.413, 25.286, 24.61], [-14.111, 23.798, 22.216], [-12.408, 21.296, 21.341], [-10.704, 16.29, 23.122], [-9.005, 18.795, 20.467], [-10.704, 17.775, 18.938], [-9.0, 17.307, 24.616], [-10.708, 19.82, 18.96], [-9.007, 20.279, 24.618], [-10.706, 18.792, 22.226], [-9.007, 16.291, 21.342], [-10.707, 21.297, 23.118], [-9.005, 23.799, 20.466], [-10.703, 22.774, 18.95], [-9.006, 22.314, 24.618], [-10.703, 24.816, 18.93], [-9.01, 25.286, 24.616], [-10.709, 23.801, 22.221], [-9.004, 21.297, 21.345], [-7.301, 16.29, 23.113], [-5.601, 18.796, 20.461], [-7.304, 17.771, 18.956], [-5.598, 17.307, 24.61], [-7.311, 19.815, 18.935], [-5.6, 20.277, 24.615], [-7.302, 18.796, 22.222], [-5.602, 16.292, 21.334], [-3.902, 11.284, 23.1], [-2.201, 13.789, 20.446], [-3.896, 12.767, 18.931], [-2.202, 12.302, 24.6], [-3.909, 14.81, 18.924], [-2.198, 15.271, 24.602], [-3.9, 13.789, 22.209], [-2.202, 11.283, 21.322], [-3.9, 16.291, 23.108], [-2.197, 18.794, 20.453], [-3.909, 17.779, 18.92], [-2.197, 17.307, 24.604], [-3.907, 19.822, 18.944], [-2.198, 20.277, 24.608], [-3.899, 18.792, 22.214], [-2.203, 16.292, 21.326], [-0.506, 6.279, 23.106], [1.197, 8.78, 20.451], [-0.493, 7.757, 18.926], [1.192, 7.298, 24.608], [-0.497, 9.799, 18.918], [1.194, 10.268, 24.602], [-0.505, 8.782, 22.207], [1.198, 6.277, 21.333], [-0.504, 11.284, 23.101], [1.196, 13.787, 20.447], [-0.505, 12.768, 18.917], [1.195, 12.303, 24.602], [-0.508, 14.81, 18.922], [1.198, 15.272, 24.6], [-0.502, 13.787, 22.205], [1.197, 11.285, 21.326], [0.518, 6.964, 15.684], [0.267, 3.474, 15.635], [0.011, 0.025, 15.676], [-2.369, 8.876, 15.62], [-2.614, 5.402, 15.68], [-5.253, 10.774, 15.68], [-5.51, 7.325, 15.671], [-8.135, 12.693, 15.665], [-8.406, 9.258, 15.633], [-11.005, 14.656, 15.661], [-11.273, 11.164, 15.706], [-13.878, 16.584, 15.712], [-14.136, 13.075, 15.654], [-0.872, 1.797, 12.814], [2.267, 3.337, 12.814], [-15.0, 14.89, 12.814], [-3.75, 3.722, 12.814], [-0.61, 5.263, 12.814], [-3.227, 10.654, 12.814], [-3.488, 7.188, 12.814], [-6.104, 12.579, 12.814], [-6.366, 9.113, 12.814], [-8.982, 14.504, 12.814], [-9.244, 11.039, 12.814], [-11.86, 16.43, 12.814], [-12.122, 12.964, 12.814], [1.134, 1.669, 9.891], [-12.732, 18.227, 9.891], [-12.994, 14.761, 9.891], [-1.744, 3.594, 9.891], [1.395, 5.134, 9.891], [-4.622, 5.519, 9.891], [-1.482, 7.06, 9.891], [-7.5, 7.445, 9.891], [-4.36, 8.985, 9.891], [-10.378, 9.37, 9.891], [-7.238, 10.91, 9.891], [-9.854, 16.302, 9.891], [-10.116, 12.836, 9.891], [-13.866, 16.558, 7.083], [-14.128, 13.093, 7.083], [-10.988, 14.633, 7.083], [0.262, 3.466, 7.083], [0.0, 0.0, 7.083], [-2.616, 5.391, 7.083], [0.523, 6.931, 7.083], [-5.494, 7.316, 7.083], [-2.355, 8.857, 7.083], [-8.372, 9.242, 7.083], [-5.232, 10.782, 7.083], [-11.25, 11.167, 7.083], [-8.11, 12.708, 7.083]]}}, {"contact_thickness": "5 planes", "contact_strains": [-0.0013, -0.0128], "area_A2": 136.2, "weight": 0.5, "values": {"electron_barrier_eV": 0.192, "hole_barrier_eV": 0.924, "work_function_of_slab_underside_eV": 3.677, "vacuum_level_change_on_adding_sheet_eV": 1.254, "rigid_work_of_separation_J_per_m2": 0.538, "spacing_between_outer_planes_A": 3.189}, "largest_force_eV_per_A": 0.036, "structure_from_learned_potential": {"cell_A": [[3.401, 5.006, 0.0], [-17.005, 15.018, 0.0], [0.0, 0.0, 34.483]], "symbols": ["Ti", "Ti", "S", "S", "S", "S", "S", "S", "Ti", "Ti", "S", "S", "S", "S", "S", "S", "Ti", "Ti", "S", "S", "S", "S", "S", "S", "Ti", "Ti", "S", "S", "S", "S", "S", "S", "Ti", "Ti", "S", "S", "S", "S", "S", "S", "Ti", "Ti", "S", "S", "S", "S", "S", "S", "Ti", "Ti", "S", "S", "S", "S", "S", "S", "Ti", "Ti", "S", "S", "S", "S", "S", "S", "Pb", "Pb", "Pb", "Pb", "Pb", "Pb", "Pb", "Pb", "Pb", "Pb", "Pb", "Pb", "Pb", "Pb", "Pb", "Pb", "Pb", "Pb", "Pb", "Pb", "Pb", "Pb", "Pb", "Pb", "Pb", "Pb", "Pb", "Pb", "Pb", "Pb", "Pb", "Pb", "Pb", "Pb", "Pb", "Pb", "Pb", "Pb", "Pb", "Pb", "Pb", "Pb", "Pb", "Pb", "Pb", "Pb", "Pb", "Pb", "Pb", "Pb", "Pb", "Pb", "Pb", "Pb", "Pb", "Pb", "Pb", "Pb", "Pb", "Pb", "Pb", "Pb", "Pb", "Pb", "Pb"], "positions_A": [[-19.778, 22.867, 25.992], [-18.079, 25.371, 23.329], [-19.775, 24.353, 21.779], [-18.081, 23.882, 27.483], [-19.779, 26.397, 21.801], [-18.077, 26.851, 27.478], [-19.78, 25.368, 25.074], [-18.075, 22.868, 24.214], [-16.373, 17.862, 25.99], [-14.67, 20.365, 23.33], [-16.378, 19.341, 21.804], [-14.676, 18.876, 27.483], [-16.38, 21.386, 21.783], [-14.672, 21.845, 27.48], [-16.374, 20.366, 25.077], [-14.67, 17.864, 24.214], [-16.376, 22.866, 25.994], [-14.68, 25.376, 23.33], [-16.372, 24.352, 21.808], [-14.677, 23.882, 27.482], [-16.388, 26.397, 21.822], [-14.676, 26.851, 27.482], [-16.376, 25.369, 25.081], [-14.677, 22.869, 24.216], [-12.972, 17.862, 25.992], [-11.27, 20.366, 23.326], [-12.969, 19.358, 21.775], [-11.272, 18.876, 27.48], [-12.98, 21.402, 21.846], [-11.271, 21.846, 27.479], [-12.972, 20.361, 25.079], [-11.275, 17.865, 24.208], [-9.572, 12.855, 25.985], [-7.873, 15.357, 23.317], [-9.575, 14.348, 21.777], [-7.876, 13.87, 27.477], [-9.574, 16.389, 21.81], [-7.871, 16.84, 27.473], [-9.57, 15.358, 25.071], [-7.871, 12.858, 24.203], [-9.571, 17.863, 25.985], [-7.868, 20.375, 23.32], [-9.56, 19.342, 21.813], [-7.873, 18.876, 27.476], [-9.592, 21.385, 21.776], [-7.868, 21.846, 27.477], [-9.568, 20.369, 25.074], [-7.87, 17.865, 24.208], [-6.174, 7.847, 25.988], [-4.481, 10.358, 23.323], [-6.175, 9.328, 21.821], [-4.478, 8.863, 27.48], [-6.18, 11.37, 21.781], [-4.473, 11.834, 27.477], [-6.173, 10.355, 25.074], [-4.471, 7.851, 24.213], [-6.173, 12.855, 25.987], [-4.475, 15.369, 23.32], [-6.151, 14.343, 21.782], [-4.476, 13.87, 27.477], [-6.191, 16.385, 21.798], [-4.472, 16.84, 27.475], [-6.173, 15.358, 25.071], [-4.473, 12.857, 24.209], [0.552, 6.876, 18.586], [0.273, 3.428, 18.594], [0.004, -0.08, 18.514], [-2.318, 8.815, 18.59], [-2.589, 5.346, 18.503], [-5.191, 10.745, 18.505], [-5.458, 7.259, 18.589], [-8.082, 12.642, 18.542], [-8.335, 9.179, 18.57], [-10.962, 14.561, 18.53], [-11.224, 11.121, 18.518], [-13.848, 16.51, 18.566], [-14.114, 13.038, 18.546], [-0.872, 1.797, 15.728], [2.267, 3.337, 15.728], [-15.0, 14.89, 15.728], [-3.75, 3.722, 15.728], [-0.61, 5.263, 15.728], [-3.227, 10.654, 15.728], [-3.488, 7.188, 15.728], [-6.104, 12.579, 15.728], [-6.366, 9.113, 15.728], [-8.982, 14.504, 15.728], [-9.244, 11.039, 15.728], [-11.86, 16.43, 15.728], [-12.122, 12.964, 15.728], [1.134, 1.669, 12.783], [-12.732, 18.227, 12.783], [-12.994, 14.761, 12.783], [-1.744, 3.594, 12.783], [1.395, 5.134, 12.783], [-4.622, 5.519, 12.783], [-1.482, 7.06, 12.783], [-7.5, 7.445, 12.783], [-4.36, 8.985, 12.783], [-10.378, 9.37, 12.783], [-7.238, 10.91, 12.783], [-9.854, 16.302, 12.783], [-10.116, 12.836, 12.783], [-13.866, 16.558, 9.793], [-14.128, 13.093, 9.793], [-10.988, 14.633, 9.793], [0.262, 3.466, 9.793], [0.0, 0.0, 9.793], [-2.616, 5.391, 9.793], [0.523, 6.931, 9.793], [-5.494, 7.316, 9.793], [-2.355, 8.857, 9.793], [-8.372, 9.242, 9.793], [-5.232, 10.782, 9.793], [-11.25, 11.167, 9.793], [-8.11, 12.708, 9.793], [-11.86, 16.43, 7.0], [-12.122, 12.964, 7.0], [-8.982, 14.504, 7.0], [2.267, 3.337, 7.0], [-15.0, 14.89, 7.0], [-0.61, 5.263, 7.0], [-0.872, 1.797, 7.0], [-3.488, 7.188, 7.0], [-3.75, 3.722, 7.0], [-6.366, 9.113, 7.0], [-3.227, 10.654, 7.0], [-9.244, 11.039, 7.0], [-6.104, 12.579, 7.0]]}, "structure_after_dft": {"cell_A": [[3.401, 5.006, 0.0], [-17.005, 15.018, 0.0], [0.0, 0.0, 34.483]], "symbols": ["Ti", "Ti", "S", "S", "S", "S", "S", "S", "Ti", "Ti", "S", "S", "S", "S", "S", "S", "Ti", "Ti", "S", "S", "S", "S", "S", "S", "Ti", "Ti", "S", "S", "S", "S", "S", "S", "Ti", "Ti", "S", "S", "S", "S", "S", "S", "Ti", "Ti", "S", "S", "S", "S", "S", "S", "Ti", "Ti", "S", "S", "S", "S", "S", "S", "Ti", "Ti", "S", "S", "S", "S", "S", "S", "Pb", "Pb", "Pb", "Pb", "Pb", "Pb", "Pb", "Pb", "Pb", "Pb", "Pb", "Pb", "Pb", "Pb", "Pb", "Pb", "Pb", "Pb", "Pb", "Pb", "Pb", "Pb", "Pb", "Pb", "Pb", "Pb", "Pb", "Pb", "Pb", "Pb", "Pb", "Pb", "Pb", "Pb", "Pb", "Pb", "Pb", "Pb", "Pb", "Pb", "Pb", "Pb", "Pb", "Pb", "Pb", "Pb", "Pb", "Pb", "Pb", "Pb", "Pb", "Pb", "Pb", "Pb", "Pb", "Pb", "Pb", "Pb", "Pb", "Pb", "Pb", "Pb", "Pb", "Pb", "Pb"], "positions_A": [[-19.772, 22.869, 25.89], [-18.065, 25.368, 23.237], [-19.762, 24.34, 21.702], [-18.07, 23.888, 27.388], [-19.76, 26.383, 21.699], [-18.078, 26.859, 27.38], [-19.776, 25.369, 24.985], [-18.067, 22.867, 24.116], [-16.362, 17.863, 25.885], [-14.66, 20.369, 23.235], [-16.373, 19.348, 21.71], [-14.656, 18.878, 27.378], [-16.37, 21.39, 21.706], [-14.66, 21.849, 27.385], [-16.364, 20.367, 24.993], [-14.665, 17.866, 24.102], [-16.366, 22.867, 25.894], [-14.673, 25.373, 23.242], [-16.366, 24.346, 21.721], [-14.661, 23.885, 27.387], [-16.368, 26.395, 21.722], [-14.67, 26.857, 27.389], [-16.369, 25.371, 25.0], [-14.668, 22.87, 24.114], [-12.96, 17.862, 25.873], [-11.265, 20.369, 23.218], [-12.971, 19.357, 21.688], [-11.255, 18.878, 27.364], [-12.97, 21.403, 21.72], [-11.255, 21.848, 27.374], [-12.959, 20.365, 24.986], [-11.267, 17.864, 24.085], [-9.565, 12.855, 25.854], [-7.865, 15.355, 23.2], [-9.572, 14.34, 21.666], [-7.87, 13.876, 27.354], [-9.562, 16.385, 21.678], [-7.861, 16.843, 27.353], [-9.563, 15.358, 24.959], [-7.865, 12.854, 24.075], [-9.561, 17.862, 25.857], [-7.861, 20.369, 23.205], [-9.569, 19.348, 21.686], [-7.862, 18.879, 27.353], [-9.578, 21.392, 21.674], [-7.854, 21.847, 27.361], [-9.559, 20.368, 24.968], [-7.864, 17.862, 24.076], [-6.171, 7.849, 25.875], [-4.472, 10.345, 23.222], [-6.17, 9.311, 21.698], [-4.474, 8.871, 27.378], [-6.157, 11.356, 21.673], [-4.475, 11.84, 27.368], [-6.172, 10.351, 24.972], [-4.464, 7.847, 24.106], [-6.17, 12.856, 25.861], [-4.465, 15.354, 23.206], [-6.154, 14.327, 21.674], [-4.475, 13.877, 27.363], [-6.165, 16.372, 21.667], [-4.469, 16.845, 27.356], [-6.168, 15.357, 24.96], [-4.466, 12.85, 24.09], [0.496, 6.877, 18.533], [0.222, 3.43, 18.554], [-0.044, -0.071, 18.477], [-2.393, 8.805, 18.516], [-2.652, 5.342, 18.48], [-5.284, 10.728, 18.46], [-5.537, 7.238, 18.536], [-8.17, 12.627, 18.509], [-8.414, 9.157, 18.491], [-11.02, 14.56, 18.477], [-11.289, 11.123, 18.483], [-13.901, 16.515, 18.507], [-14.168, 13.047, 18.524], [-0.872, 1.797, 15.734], [2.267, 3.337, 15.734], [-15.0, 14.89, 15.734], [-3.75, 3.722, 15.734], [-0.61, 5.263, 15.734], [-3.227, 10.654, 15.734], [-3.488, 7.188, 15.734], [-6.104, 12.579, 15.734], [-6.366, 9.113, 15.734], [-8.982, 14.504, 15.734], [-9.244, 11.039, 15.734], [-11.86, 16.43, 15.734], [-12.122, 12.964, 15.734], [1.134, 1.669, 12.89], [-12.732, 18.227, 12.89], [-12.994, 14.761, 12.89], [-1.744, 3.594, 12.89], [1.395, 5.134, 12.89], [-4.622, 5.519, 12.89], [-1.482, 7.06, 12.89], [-7.5, 7.445, 12.89], [-4.36, 8.985, 12.89], [-10.378, 9.37, 12.89], [-7.238, 10.91, 12.89], [-9.854, 16.302, 12.89], [-10.116, 12.836, 12.89], [-13.866, 16.558, 9.983], [-14.128, 13.093, 9.983], [-10.988, 14.633, 9.983], [0.262, 3.466, 9.983], [0.0, 0.0, 9.983], [-2.616, 5.391, 9.983], [0.523, 6.931, 9.983], [-5.494, 7.316, 9.983], [-2.355, 8.857, 9.983], [-8.372, 9.242, 9.983], [-5.232, 10.782, 9.983], [-11.25, 11.167, 9.983], [-8.11, 12.708, 9.983], [-11.86, 16.43, 7.284], [-12.122, 12.964, 7.284], [-8.982, 14.504, 7.284], [2.267, 3.337, 7.284], [-15.0, 14.89, 7.284], [-0.61, 5.263, 7.284], [-0.872, 1.797, 7.284], [-3.488, 7.188, 7.284], [-3.75, 3.722, 7.284], [-6.366, 9.113, 7.284], [-3.227, 10.654, 7.284], [-9.244, 11.039, 7.284], [-6.104, 12.579, 7.284]]}}], "notes_on_the_results": {"notes": ["in the slab's own method the sheet's conduction edge lies at −0.17 eV from the Fermi level, so with 0.1 eV of smearing electrons enter that band and hold the Fermi level there; the electron barrier uses HSE06's edge with its spin–orbit shift, which lies at +0.37 eV from that one"]}, "run_times": ["starting structure from the learned potential PET-MAD, 2 runs (116 to 129 atoms): 67 to 68 s each on 16 vCPUs (AMD EPYC, Intel Xeon).", "r²SCAN+rVV10 relaxation in our DFT code, 2 runs (116 to 129 atoms): 333 to 612 s each on 60 vCPUs (AMD EPYC).", "r²SCAN+rVV10 single point in our DFT code, 2 runs (116 to 129 atoms): 168 to 217 s each on 60 vCPUs (AMD EPYC).", "r²SCAN+rVV10 single points on the whole and its two parts in our DFT code, 2 runs (116 to 129 atoms): 256 to 291 s each on 60 vCPUs (AMD EPYC)."]}